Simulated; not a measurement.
{"formula": "Cm2AsS", "space_group": "R-3m", "property": "relaxed structure and formation energy", "method": {"name": "r²SCAN", "program": "dft", "known_error": "On compounds of Pa to Cm in our tests, with or without rVV10, it missed over 50 measured formation enthalpies by 0.07 to 0.08 eV per atom and 147 volumes by 2.2% on average."}, "notes": ["DFT took every step of the relaxation. No distortion of lower symmetry was looked for, except any that an order of spins or orbitals brings, so the crystal may be unstable against one.", "The values with spin–orbit coupling rest on a further run, with no atom moved and the spins started along c. All the others leave it out. With Pa to Cm we haven't tested the coupling's effect on the formation energy against measurement, and it can differ much between functionals and between programs.", "The hull is built from a list of measured and predicted phases of these elements, in the same method. Most of those were relaxed by a learned potential and then loosely by DFT, which in a few left the potential's cell as it was.", "In our tests the cohesive energies of Th to Cm missed by up to 1 eV per atom.", "The density takes Cm's mass number as 247.", "The states at the Fermi level are averaged over about 0.1 eV.", "Nearly all the compounds of Cm from which the hull is built are copies of like elements' compounds, so a missing competing phase is likelier than usual.", "Curium has no stable isotope, so this crystal is radioactive.", "r²SCAN can choose the wrong magnetic order in a metal."], "caution": "Some of these results are doubtful; see the notes after them.", "structure": {"cell": {"a": 4.114, "c": 19.918}, "sites": [["Cm", "6c", 0, 0, 0.2493], ["As", "3a", 0, 0, 0], ["S", "3b", 0, 0, 0.5]], "relaxed_in": "r²SCAN", "before_relaxation": {"source": "a guess, made by putting other elements into another crystal's structure, with its cell estimated from like compounds, by learned potentials and a fit to DFT's volumes", "space_group": "R-3m", "cell": {"a": 4.104, "c": 19.928}, "sites": [["Cm", "6c", 0, 0, 0.2479], ["As", "3a", 0, 0, 0], ["S", "3b", 0, 0, 0.5]]}}, "values": {"formation_energy_eV_per_atom": -1.904, "energy_above_hull_meV_per_atom": 0, "cohesive_energy_eV_per_atom": 5.25, "band_gap_eV": 0.0, "states_at_fermi_level_per_eV_per_atom": 0.4, "unenhanced_sommerfeld_coefficient_mJ_per_K2_per_mol_of_atoms": 0.94, "density_g_per_cm3": 10.26, "volume_Å3_per_atom": 24.32, "magnetic_order": "antiferromagnetic", "kind_of_order_is_decided_in_this_method": true, "net_moment_μB_per_formula_unit": 0.0, "formation_energy_with_spin_orbit_eV_per_atom": -1.881, "band_gap_with_spin_orbit_eV": 0.0, "states_at_fermi_level_with_spin_orbit_per_eV_per_atom": 0.39, "dimensions_of_bonding": 3, "is_polar": false, "nearest_neighbours_Å": {"Cm–S": 2.89, "Cm–As": 2.91}, "neighbours": {"Cm": "3 S at 2.89 Å and 3 As at 2.91 Å [CmS₃As₃ octahedron]", "As": "6 Cm at 2.91 Å", "S": "6 Cm at 2.89 Å"}, "lowest_mixture_of_other_formulas": [{"formula": "Cm3AsS2", "space_group": "Immm", "share_of_atoms": 0.6, "formation_energy_eV_per_atom": -1.987, "structure_is_by_analogy": true}, {"formula": "Cm4As3S", "space_group": "I4/mmm", "share_of_atoms": 0.4, "formation_energy_eV_per_atom": -1.774, "structure_is_by_analogy": true}], "energy_above_that_mixture_meV_per_atom": -2}, "notes_on_the_results": {"notes": ["Through its 3 As and 3 S, Cm shares edges with 12 Cm, and corners with 6 Cm (Cm–S/As–Cm 180°).", "The formation energy is relative to antiferromagnetic distorted double hcp Cm, black As (not its usual form) and orthorhombic S₈.", "Another structure of this formula, one built by analogy with a form of Sm₂AsSe, in space group I4_1/amd, lies 4 meV per atom below the crystal, which counts as a tie, and has nearly the same volume.", "The relaxed crystal is itself among the listed phases, one built by analogy with a form of U₂AsS.", "In its magnetic order, a distortion strains the crystal by up to 0.4%, which is averaged out in the structure that is given."]}, "run_times": {"relaxation_and_ground_state": ["r²SCAN single point, 6 runs (spin-polarised): from 6 s (4 atoms, 108 k-points) to 14 s (4 atoms, 500 k-points, light settings) on 4 vCPUs (AMD EPYC), summing to 61 s.", "r²SCAN single point, 6 runs (8 atoms, spin-polarised): from 7 s (256 k-points, light settings) to 30 s (250 k-points, light settings) on 16 vCPUs, summing to 1.9 min.", "r²SCAN relaxation, 3 runs (spin-polarised): from 26 s (4 atoms, 500 k-points, 5 steps) to 93 s (4 atoms, 2,048 k-points, 5 steps) on 16 vCPUs, summing to 2.8 min.", "r²SCAN single point with band energies (8 atoms, 432 k-points, bands at 324 k-points, spin-polarised): 75 s on 16 vCPUs (Intel Xeon).", "r²SCAN single point with density of states (8 atoms, 96 k-points, 768-point k-mesh for the density of states, spin-polarised): 29 s on 16 vCPUs (Intel Xeon).", "r²SCAN+SOC single point with density of states (8 atoms, 96 k-points, 768-point k-mesh for the density of states): 26 min on 16 vCPUs (Intel Xeon).", "Together these used 8.7 vCPU-hours."]}}